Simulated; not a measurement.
{"formula": "TlCoInF6", "space_group": "C2/m", "property": "relaxed structure and formation energy", "method": {"name": "r²SCAN+U (U = 2.3 eV on Co)", "program": "our DFT code", "known_error": "On oxides and halides with a U in our tests, it missed measured formation enthalpies by 0.03 eV per atom and volumes by 1% on average. Its competing phases and elements may have used any of our builds. Put on one zero, their energies agreed within 0.13 meV per atom in nine of ten, but about one magnetic run in fifty ended in another state."}, "notes": ["A learned potential took the relaxation's first steps, and DFT finished it. No distortion of lower symmetry was looked for, except any that an order of spins or orbitals brings, so the crystal may be unstable against one.", "The values with spin–orbit coupling rest on a further run, with no atom moved and the spins started along c. All the others leave it out. In our tests on six compounds, our DFT code and VASP differed by 0.01 eV per atom on average in the coupling's effect on the formation energy.", "The hull is built from a list of measured and predicted phases of these elements, in the same method. Most of those were relaxed by a learned potential and then loosely by DFT, which in a few left the potential's cell as it was.", "The energies of the metals with a U, and of O₂, F₂ and Cl₂, each have a shift that is fitted to measured formation enthalpies.", "In our tests on fluorides of Cr and Co, the method favoured the metal's higher valence by about 0.2 eV per metal atom, which bears on the energy above the hull.", "A label such as In1 counts that element's sites, in the structure's order.", "The formation energy is relative to hcp Tl, Co's fitted energy, tetragonal In and F₂'s fitted energy.", "Our list of phases has no other structure of this formula, so none was compared.", "In our tests on five chlorides and bromides, the gap in r²SCAN with a U was up to 1.5 eV too narrow. We have tested no fluoride, whose gap may be several eV too narrow.", "With spin–orbit coupling a gap in r²SCAN+U is usually too narrow, so it needn't be nearer the real one than the gap without.", "r²SCAN+U can choose the wrong magnetic order, or give one to a crystal that really has none.", "With a U, an order of the d orbitals can distort a crystal far more than it really does."], "caution": "Some of these results are doubtful; see the notes after them.", "values": {"formation_energy_eV_per_atom": -2.47, "energy_above_hull_meV_per_atom": 30, "band_gap_eV": 3.14, "gap_is_direct": false, "least_direct_gap_eV": 3.18, "density_g_per_cm3": 5.18, "volume_Å3_per_atom": 17.52, "magnetic_order": "antiferromagnetic", "kind_of_order_is_decided_in_this_method": true, "net_moment_μB_per_formula_unit": 0.0, "formation_energy_with_spin_orbit_eV_per_atom": -2.446, "band_gap_with_spin_orbit_eV": 2.87, "dimensions_of_bonding": 3, "is_polar": false, "nearest_neighbours_Å": {"Co–F": 1.97, "In–F": 2.07, "Tl–F": 2.51}, "neighbours": {"Tl": "1 F at 2.51 Å [4 more F at 3.09 Å]", "Co": "6 F (2 at 1.97 and 4 at 2.06 Å) [CoF₆ octahedron, angles 84 to 96°]", "In1 and In2": "6 F at 2.07 to 2.10 Å [InF₆ octahedron, angles 83 to 97°]", "F1": "2 In at 2.10 Å (135° apart)", "F2": "2 Co at 1.97 Å (142° apart) and 1 Tl at 2.51 Å", "F3 and F4": "1 Co at 2.06 Å and 1 In at 2.07 Å (Co–F–In 136 to 137°)"}, "shortest_distances_of_other_pairs_Å": {"Tl–Co": 3.67, "Co–Co": 3.72, "Co–In": 3.83, "In–In": 3.88, "Tl–Tl": 3.93}, "lowest_mixture_of_other_formulas": [{"formula": "TlInF4", "space_group": "C2/c", "share_of_atoms": 0.667, "formation_energy_eV_per_atom": -2.569, "structure_is_by_analogy": true}, {"formula": "CoF2", "space_group": "P4_2/mnm", "share_of_atoms": 0.333, "formation_energy_eV_per_atom": -2.363, "structure_is_from": "the Materials Project"}], "energy_above_that_mixture_meV_per_atom": 30}, "structure": {"cell": {"a": 13.405, "b": 7.431, "c": 7.757, "beta": 125.29}, "sites": [["Tl", "4i", 0.4612, 0, 0.7136], ["Co", "4e", 0.25, 0.25, 0], ["In", "2a", 0, 0, 0], ["In", "2c", 0, 0, 0.5], ["F", "4i", 0.0742, 0, 0.3242], ["F", "4i", 0.3089, 0, 0.0528], ["F", "8j", 0.1153, 0.2083, 0.6851], ["F", "8j", 0.116, 0.2081, 0.0483]], "relaxed_in": "r²SCAN+U (U = 2.3 eV on Co)", "before_relaxation": {"source": "a calculated one from the Alexandria database", "space_group": "Imma", "cell": {"a": 7.526, "b": 7.887, "c": 10.991}, "sites": [["Tl", "4e", 0, 0.25, 0.5468], ["Co", "4c", 0.25, 0.25, 0.25], ["In", "4a", 0, 0, 0], ["F", "4e", 0, 0.25, 0.3112], ["F", "4e", 0, 0.25, 0.9243], ["F", "16j", 0.2079, 0.067, 0.1173]]}}, "notes_on_the_results": {"notes": ["The crystal's relaxation began in space group Imma with 18 atoms in the primitive cell, and didn't keep that symmetry.", "Through its 6 F, Co shares corners with 2 Co (Co–F–Co 142°) and 4 In. Through its 6 F, each In shares corners with 4 Co and 2 In (In–F–In 135°). That count leaves out Tl.", "Occupations of the d shells' natural orbitals, out of 1 for each spin, with U = 2.3 eV on Co: Co, majority 1.00 × 3, 0.99 × 2 and minority 1.00 × 2, 0.10, 0.08, 0.03.", "The electrons with a U may settle in several states, and this is the lowest that a search found in this cell. The orbitals with a U have less symmetry than the starting structure, and the atoms were free to follow.", "The band gap is indirect, from the zone-boundary point k = (0, 0, 0.5) to the zone-boundary point k = (1, 0, 0). The least direct gap lies at the zone-boundary point k = (1, 0, 0). Here k is in the reciprocal axes of the conventional cell."]}, "run_times": {"relaxation_and_ground_state": ["The learned potential PET-OMat, first guess at the structure, which DFT may not use (18 atoms): 10 s on 4 vCPUs (AMD EPYC).", "Our DFT code, r²SCAN+U single point, 13 runs (18 atoms): from 13 s (3×3×3 k-mesh, light settings) to 37 s (3×3×3 k-mesh, spin-polarised) on 4 vCPUs (Intel Xeon), summing to 5.5 min.", "Our DFT code, r²SCAN+U single point, 8 runs (spin-polarised, light settings): from 6 s (18 atoms, 3×3×3 k-mesh) to 18 s (36 atoms, 18 k-points) on 16 vCPUs, summing to 85 s.", "Our DFT code, r²SCAN+U search for the lowest filling of the orbitals, 3 runs (18 atoms, 2×2×2 k-mesh, spin-polarised, light settings): 58 s to 13 min each on 4 vCPUs (Intel Xeon), summing to 20 min.", "Our DFT code, r²SCAN+U relaxation, 5 runs (18 atoms, spin-polarised): from 10 s (3×3×3 k-mesh, 3 steps) to 99 s (5×5×5 k-mesh, 5 steps) on 16 vCPUs, summing to 2.9 min.", "Our DFT code, r²SCAN+U single point with band energies, 4 runs (18 atoms, spin-polarised): from 7 s (3×3×3 k-mesh, bands at 14 k-points) to 48 s (5×5×5 k-mesh, bands at 58 k-points) on 16 vCPUs, summing to 1.9 min.", "Our DFT code, r²SCAN+U+SOC single point with band energies, 2 runs (18 atoms, 3×3×3 k-mesh): 40 s (bands at 14 k-points) and 68 s (with a search for the band edges over many further k-points) on 16 vCPUs (Intel Xeon).", "Together these used 3.8 vCPU-hours."]}}